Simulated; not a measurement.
{"formula": "Ti6FeGe2", "space_group": "P-62m", "property": "electric field gradients and quadrupole couplings", "method": {"name": "r²SCAN", "program": "dft", "known_error": "In our tests on 74 crystals, none a known magnet or with a U, 83 quadrupole couplings lay typically 10% from the measured ones, but small ones can be far off, and in four salts with nearly degenerate d orbitals Fe's Mössbauer splittings were mostly 1.6 to 3 times too large."}, "notes": ["The gradients are for atoms at rest. Vzz is the tensor's principal value of largest size. A coupling is the size of eQVzz/h, for the isotope's tabulated quadrupole moment Q (Stone, IAEA, INDC(NDS)-0833, 2021). A site's number counts its element's sites in the structure's order.", "The remaining notes are on the crystal's structure and ground state.", "r²SCAN puts the magnetic metals Cr, Fe and Co too low in energy beside many of their compounds, so one that has been made can seem unstable, most of all where that element is among its competing phases."], "caution": "Some of these results are doubtful; see the notes after them.", "structure": {"cell": {"a": 7.203, "c": 3.13}, "sites": [["Ti", "3f", 0.4001, 0, 0], ["Ti", "3g", 0.7497, 0, 0.5], ["Fe", "1a", 0, 0, 0], ["Ge", "2d", "1/3", "2/3", 0.5]], "relaxed_in": "r²SCAN", "starting_structure": "a guess, made by putting other elements into a known structure and scaling its cell"}, "values": {"sites": {"Ti1": {"Vzz_1e21_V_per_m2": 3.15, "asymmetry": 0.45, "Vzz_axis": "at right angles to c", "isotope": "49Ti", "quadrupole_coupling_size_MHz": 18.8, "highest_NQR_line_MHz": 3.95}, "Ti2": {"Vzz_1e21_V_per_m2": -1.91, "asymmetry": 0.56, "Vzz_axis": "along c", "isotope": "49Ti", "quadrupole_coupling_size_MHz": 11.4, "highest_NQR_line_MHz": 2.37}, "Fe": {"Vzz_1e21_V_per_m2": 9.55, "asymmetry": 0.01}, "Ge": {"Vzz_1e21_V_per_m2": 11.9, "asymmetry": 0.0, "isotope": "73Ge", "quadrupole_coupling_size_MHz": 56.2, "highest_NQR_line_MHz": 9.37}}}, "ground_state": {"method": "r²SCAN", "program": "dft", "energy_above_hull_meV_per_atom": 47, "magnetic_order": "antiferromagnetic"}, "notes_on_the_results": {"notes": ["At Fe and Ge, a coarser mesh of k-points may change the gradient by up to a quarter, or by 0.04 × 10²¹ V/m² where it is small.", "The gradients are those of the magnetic state, whose order, uneven filling of the orbitals or slight distortion can give a site a gradient or an asymmetry that the structure's symmetry forbids. Where it makes a site's atoms differ, the largest is given. Vzz runs from −1.91 to −1.76 at Ti2. An NQR line leaves out the hyperfine field of that order, which would split it.", "The remaining notes are on the crystal's structure and ground state.", "DFT often gives a metal weak moments that the real one lacks, so this one's may not be real."]}, "run_times": {"this_property": ["r²SCAN single point with electric field gradients, 2 runs (18 atoms, spin-polarised): 1.8 min (320 k-points) and 2.7 min (720 k-points) on 16 vCPUs (AMD EPYC)."]}}